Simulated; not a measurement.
{"formula": "La2InAl2", "space_group": "P4/mbm", "property": "plasma frequency and Fermi velocity", "method": {"name": "r²SCAN", "program": "The DFT code and BoltzTraP2 26.3.1", "known_error": "In our tests on 28 metals, its plasma frequencies missed the measured ones by 13% in the median and were mostly too high, most of all in the magnets Fe and FeSn, at 1.7 and 2.6 times the measured."}, "notes": ["BoltzTraP2 interpolated the bands from 525 irreducible k-points. The sums over the Fermi surface are at 300 K, without spin–orbit coupling. The plasma frequency is Drude's, unscreened. All electrons are taken to have one mean free path λ, which isn't calculated. Correlations that make electrons heavier are left out."], "values": {"plasma_frequency_eV": 2.73, "rms_fermi_velocity_1e5_m_per_s": 2.84, "resistivity_times_mean_free_path_1e-16_ohm_m2": 21.4, "lowest_plasma_frequency_eV": 2.56, "highest_plasma_frequency_eV": 2.8, "resistivity_times_mean_free_path_along_best_axis_1e-16_ohm_m2": 20.6, "resistivity_times_mean_free_path_along_worst_axis_1e-16_ohm_m2": 23.1}, "structure": {"cell": {"a": 7.466, "c": 4.902}, "sites": [["La", "4g", 0.1716, 0.6716, 0], ["In", "2b", 0, 0, 0.5], ["Al", "4h", 0.3737, 0.8737, 0.5]], "relaxed_in": "r²SCAN", "starting_structure": "a calculated one from the Alexandria database"}, "ground_state": {"method": "r²SCAN", "program": "dft", "energy_above_hull_meV_per_atom": 79, "magnetic_order": "none"}, "notes_on_the_results": {"notes": ["The plasma frequency is 2.80 eV in the ab plane and 2.56 along c, with a root mean square of 2.73. On their own k-mesh, these sums have 0.96 states per eV and atom at the Fermi level.", "The resistivity times λ is 20.6 × 10⁻¹⁶ Ω m² in the ab plane and 23.1 along c, with a harmonic mean of 21.4."]}, "run_times": {"this_property": ["r²SCAN single point with band energies (10 atoms, 160 k-points, bands at 42 k-points): 13 s on 4 vCPUs (AMD EPYC).", "r²SCAN single point with band energies, 6 runs (10 atoms, 160 k-points): from 7 s (bands at 90 k-points) to 19 s (bands at 320 k-points) on 16 vCPUs (AMD EPYC), summing to 91 s.", "BoltzTraP2, band interpolation and Boltzmann transport, 4 runs (10 atoms): from 2 s (6 bands, 42 irreducible k-points) to 4 s (6 bands, 525 irreducible k-points) on 4 vCPUs (Intel Xeon), summing to 13 s.", "Together these used 26 vCPU-minutes."]}}